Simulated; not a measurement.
{"material": "amorphous SiO₂/largely crystalline HfO₂ with an oxide layer of 75% Ge and 25% Mg", "family": "dipole layers between amorphous silica and largely crystalline hafnia", "design": {"dopant": "Mg", "codopant": "Ge", "share": 75}, "added_cations_1e14_per_cm2": {"Ge": 5.44, "Mg": 1.81}, "method": "Learned potentials made this structure. NEP89 quenched the two films, and PET-MAD relaxed them, and then, with every mass set to 25 u, melted the middle of the stack at 5000 K, held it at 3200 K for 4.5 ps, cooled it to 1400 K in 9 ps and then to 100 K, and relaxed it. r²SCAN at 500 eV (PAW, Γ point, dipole correction) then relaxed it for up to 12 steps, towards 0.12 eV/Å. Atoms tagged 0 stayed where the potentials put them, and those tagged 2 moved as one body. The undoped stacks' and crystalline oxides' values were calculated beforehand in the DFT code, with the same PAW files. A threshold shift is the vacuum step of a blank, which is the same stack with a layer of HfO₂, less this stack's.", "check_against_measurements": "This method missed its check: for six elements, differences between mean shifts were 0.32 V off, where 0.25 was allowed and predicting no change gives 0.44. That supports a large change's direction, and not its size. The other quantities are unchecked. No measured shift was compared for Ge.", "limits": "There is no silicon channel, gate metal or fixed charge, and the layer was put at the interface by hand. The potentials have no explicit long-range electrostatics. PET-MAD's energies favour large dipoles more than r²SCAN's do, so it probably exaggerates differences between layers. The slab's free faces can set its gap. The melt's height is fixed by an assumed volume for each oxide, which the added thickness mostly repeats.", "note": "This is one small glass. Its step scatters from glass to glass by 0.6 to 1.2 V, depending on the layer, so only the mean of many is a prediction. A state's shares are as the DFT code divides it among the atoms, and another division would give other shares.", "zero_of_the_shifts": "The blank only adds HfO₂ to HfO₂, which should shift nothing, yet its vacuum step lies 0.26 ± 0.05 V from that of the stack with no layer, for an unknown cause. So the zero of these shifts is unsure by about that much, and those from the blank were mostly more negative than the measured ones. This layer's mean shift is negative from the blank and positive from the stack with no layer, so the calculation doesn't show which way it moves a threshold.", "threshold_shift_of_all_cells_V": {"mean": -0.193, "standard_error": 0.07, "cells": 127, "mean_from_the_stack_with_no_layer": 0.063}, "r2SCAN": {"vacuum_step_hafnia_less_silica_eV": -1.831, "slab_gap_eV": 3.157, "highest_filled_state_shares": {"O": 0.94, "Si": 0.0, "Hf": 0.04, "Ge": 0.0, "Mg": 0.02}, "lowest_empty_state_shares": {"O": 0.53, "Si": 0.0, "Hf": 0.19, "Ge": 0.28, "Mg": 0.01}, "threshold_shift_V": 1.083, "largest_force_left_eV_per_angstrom": 0.087, "dopants": {"Ge": {"effective_coordination_number": 4.16, "oxygen_bond_angstrom": 1.789, "share_of_its_oxygens_on_Si": 0.1, "share_of_its_oxygens_on_Hf": 0.67}, "Mg": {"effective_coordination_number": 4.45, "oxygen_bond_angstrom": 2.037, "share_of_its_oxygens_on_Si": 0.25, "share_of_its_oxygens_on_Hf": 0.62}}, "Si_O_Si_bridges": 47, "oxygens_on_one_Si": 3, "O_O_bonds": 0}, "structure_from_the_learned_potentials": {"cell_angstrom": [10.5, 10.5, 29.0], "elements": "O Si Si O Si Si O O O O O O O O Si Si O Si O O Si O Si O O O O O O O O O Si Si Si Si O Si O O O O O O O O O Si Si Si O O Si O Si Si Si O O Si O Si O O O O O O O O Si O O O O Hf O Hf Hf O O Hf O O Hf O O O O O O O O O Hf O O O O Hf Hf O Hf Hf Hf O O Hf O Hf O O Hf Hf Hf O Hf O Hf Hf O Hf O O O O O O O O O O O O Hf O O Hf O O Hf Hf O O O Ge O Ge O O O Ge O O O Ge Mg Mg O O Ge O O O O Ge", "tags": "0011110101001001111010101000011110000011100111111000010001011110000010012121122121112112222211121212122112222122222112121111111221211112222112121111111111111111111111", "positions_angstrom": [[3.792, 8.636, 7.769], [7.759, 6.128, 6.036], [9.522, 0.993, 9.417], [5.729, 9.252, 12.357], [0.029, 8.675, 9.02], [2.004, 9.47, 11.248], [2.529, 9.743, 5.84], [4.202, 5.157, 9.976], [0.84, 8.974, 7.643], [9.678, 7.313, 9.127], [9.82, 1.981, 8.172], [0.315, 0.647, 6.152], [0.983, 8.636, 10.324], [5.934, 2.507, 5.746], [5.158, 8.145, 8.51], [5.894, 0.408, 11.879], [8.489, 3.126, 11.73], [3.189, 1.13, 9.234], [4.64, 1.268, 12.396], [5.305, 6.587, 8.128], [0.2, 10.371, 13.736], [7.894, 6.068, 7.647], [5.014, 5.124, 11.387], [7.062, 10.428, 5.7], [6.46, 3.002, 9.871], [6.581, 5.103, 5.588], [7.075, 1.338, 7.898], [5.059, 8.904, 5.463], [7.426, 7.683, 5.627], [5.071, 8.268, 10.096], [3.128, 8.51, 11.928], [5.837, 0.345, 10.295], [7.597, 3.943, 10.638], [0.003, 4.905, 6.175], [1.467, 10.311, 6.925], [2.9, 5.617, 5.969], [6.392, 8.9, 7.768], [5.436, 4.038, 6.053], [4.362, 3.887, 12.18], [4.806, 6.579, 12.1], [8.096, 1.164, 10.176], [0.161, 3.307, 6.022], [8.515, 2.015, 5.849], [6.618, 5.033, 11.323], [1.213, 10.07, 12.516], [10.29, 1.31, 10.827], [3.138, 2.357, 10.351], [8.81, 1.508, 11.721], [6.141, 1.533, 9.196], [7.073, 1.446, 6.279], [10.377, 5.223, 7.774], [4.625, 1.343, 8.477], [3.629, 8.592, 6.133], [8.655, 4.82, 9.755], [6.535, 8.962, 6.129], [9.963, 1.967, 6.552], [4.356, 5.309, 8.393], [2.433, 2.367, 13.013], [9.2, 5.596, 5.454], [3.596, 2.471, 11.925], [2.886, 10.4, 10.267], [4.634, 8.104, 11.63], [9.531, 9.934, 9.027], [1.372, 5.433, 5.501], [4.016, 4.548, 5.382], [2.956, 5.472, 7.595], [5.168, 4.098, 7.669], [2.117, 0.875, 7.998], [0.999, 0.627, 14.955], [3.246, 7.139, 5.561], [9.157, 5.873, 8.627], [10.076, 8.968, 14.338], [4.253, 7.47, 23.618], [6.518, 1.592, 16.119], [0.756, 10.284, 23.573], [9.26, 3.858, 15.606], [10.093, 1.381, 19.177], [0.755, 3.665, 22.083], [4.256, 8.916, 22.096], [1.388, 9.95, 17.719], [6.008, 5.08, 21.601], [2.435, 5.621, 19.616], [7.665, 3.342, 14.548], [7.759, 9.132, 20.048], [4.255, 3.664, 22.085], [9.881, 5.942, 14.861], [5.42, 3.72, 17.8], [6.007, 10.33, 21.611], [0.754, 5.03, 23.558], [7.753, 10.284, 23.572], [7.757, 5.031, 23.558], [2.506, 5.078, 21.602], [7.802, 4.235, 19.832], [9.041, 6.765, 18.442], [0.159, 0.99, 17.282], [7.753, 2.226, 23.614], [0.784, 3.81, 15.004], [7.753, 7.471, 23.617], [7.845, 7.554, 13.41], [6.004, 6.326, 23.188], [4.642, 7.779, 18.353], [4.253, 2.224, 23.616], [0.755, 8.918, 22.098], [2.124, 2.364, 14.959], [1.313, 5.557, 16.134], [2.506, 2.55, 21.801], [9.505, 7.803, 21.806], [7.755, 8.917, 22.097], [9.504, 10.33, 21.616], [5.867, 4.821, 19.434], [6.004, 7.803, 21.805], [2.504, 10.331, 21.614], [9.504, 6.325, 23.188], [9.503, 1.083, 23.197], [2.505, 6.326, 23.188], [0.643, 6.513, 19.551], [9.755, 4.936, 19.335], [0.755, 2.226, 23.613], [0.259, 8.179, 18.325], [6.004, 1.079, 23.195], [2.64, 7.995, 18.806], [2.507, 10.009, 19.43], [3.899, 2.818, 15.871], [0.654, 9.276, 20.057], [0.917, 4.018, 19.97], [6.366, 6.505, 18.281], [1.694, 2.227, 17.071], [9.504, 2.551, 21.802], [4.259, 10.282, 23.57], [5.433, 5.163, 14.885], [4.256, 5.03, 23.558], [4.398, 6.312, 19.72], [10.21, 4.536, 17.372], [2.516, 4.852, 17.733], [6.025, 3.471, 15.85], [9.506, 5.078, 21.601], [6.003, 2.551, 21.802], [7.754, 3.665, 22.084], [2.506, 7.804, 21.806], [4.062, 3.817, 19.905], [3.469, 2.909, 17.968], [2.505, 1.081, 23.196], [9.248, 9.772, 17.947], [0.755, 7.47, 23.617], [9.308, 1.881, 16.075], [8.955, 0.097, 19.608], [4.167, 7.107, 16.655], [4.319, 6.438, 15.054], [2.69, 5.926, 14.743], [4.51, 9.316, 19.981], [0.79, 7.348, 16.651], [9.139, 7.499, 14.646], [7.313, 0.941, 19.302], [9.517, 0.923, 13.21], [7.988, 7.68, 16.048], [7.799, 6.437, 17.269], [7.116, 10.402, 16.83], [7.788, 1.328, 14.52], [7.682, 4.795, 16.656], [7.131, 9.92, 14.874], [6.204, 10.084, 19.682], [7.274, 0.947, 12.5], [4.98, 7.94, 14.344], [3.463, 1.15, 18.858], [5.934, 9.405, 18.013], [6.549, 8.578, 14.006]]}, "structure_after_r2SCAN": {"cell_angstrom": [10.5, 10.5, 29.0], "elements": "O Si Si O Si Si O O O O O O O O Si Si O Si O O Si O Si O O O O O O O O O Si Si Si Si O Si O O O O O O O O O Si Si Si O O Si O Si Si Si O O Si O Si O O O O O O O O Si O O O O Hf O Hf Hf O O Hf O O Hf O O O O O O O O O Hf O O O O Hf Hf O Hf Hf Hf O O Hf O Hf O O Hf Hf Hf O Hf O Hf Hf O Hf O O O O O O O O O O O O Hf O O Hf O O Hf Hf O O O Ge O Ge O O O Ge O O O Ge Mg Mg O O Ge O O O O Ge", "tags": "0011110101001001111010101000011110000011100111111000010001011110000010012121122121112112222211121212122112222122222112121111111221211112222112121111111111111111111111", "positions_angstrom": [[3.792, 8.636, 7.769], [7.759, 6.128, 6.036], [9.493, 1.012, 9.418], [5.627, 9.364, 12.333], [0.015, 8.691, 9.017], [1.95, 9.536, 11.262], [2.529, 9.743, 5.84], [4.174, 5.197, 9.975], [0.84, 8.974, 7.643], [9.677, 7.321, 9.119], [9.82, 1.981, 8.172], [0.315, 0.647, 6.152], [0.945, 8.686, 10.338], [5.934, 2.507, 5.746], [5.158, 8.145, 8.51], [5.788, 0.502, 11.861], [8.434, 3.196, 11.726], [3.18, 1.162, 9.226], [4.507, 1.332, 12.359], [5.305, 6.587, 8.128], [0.094, 10.51, 13.696], [7.894, 6.068, 7.647], [4.97, 5.195, 11.392], [7.062, 10.428, 5.7], [6.434, 3.042, 9.86], [6.581, 5.103, 5.588], [7.075, 1.338, 7.898], [5.059, 8.904, 5.463], [7.426, 7.683, 5.627], [5.042, 8.303, 10.092], [3.066, 8.563, 11.924], [5.801, 0.384, 10.287], [7.549, 4.004, 10.626], [0.003, 4.905, 6.175], [1.467, 10.311, 6.925], [2.9, 5.617, 5.969], [6.392, 8.9, 7.768], [5.436, 4.038, 6.053], [4.327, 3.944, 12.173], [4.753, 6.65, 12.103], [8.049, 1.186, 10.154], [0.161, 3.307, 6.022], [8.515, 2.015, 5.849], [6.574, 5.102, 11.302], [1.147, 10.151, 12.524], [10.234, 1.382, 10.82], [3.094, 2.425, 10.304], [8.734, 1.582, 11.687], [6.141, 1.56, 9.19], [7.073, 1.446, 6.279], [10.377, 5.223, 7.774], [4.625, 1.343, 8.477], [3.629, 8.592, 6.133], [8.639, 4.843, 9.757], [6.535, 8.962, 6.129], [9.963, 1.967, 6.552], [4.356, 5.309, 8.393], [2.31, 2.528, 12.955], [9.2, 5.596, 5.454], [3.505, 2.564, 11.889], [2.84, 10.466, 10.289], [4.576, 8.171, 11.616], [9.52, 9.954, 9.032], [1.372, 5.433, 5.501], [4.016, 4.548, 5.382], [2.956, 5.472, 7.595], [5.168, 4.098, 7.669], [2.117, 0.875, 7.998], [0.826, 0.833, 14.907], [3.246, 7.139, 5.561], [9.157, 5.873, 8.627], [9.94, 9.142, 14.324], [3.917, 7.815, 23.529], [6.249, 1.856, 16.042], [0.42, 10.629, 23.484], [8.978, 4.129, 15.492], [9.774, 1.698, 19.08], [0.419, 4.009, 21.994], [3.92, 9.261, 22.007], [1.058, 10.241, 17.627], [5.672, 5.424, 21.512], [2.117, 5.93, 19.521], [7.384, 3.604, 14.457], [7.417, 9.456, 19.954], [3.919, 4.008, 21.996], [9.636, 6.145, 14.772], [5.121, 4.013, 17.728], [5.671, 10.674, 21.522], [0.418, 5.375, 23.469], [7.417, 10.628, 23.483], [7.421, 5.376, 23.469], [2.17, 5.423, 21.513], [7.474, 4.575, 19.741], [8.72, 7.059, 18.367], [-0.136, 1.302, 17.198], [7.417, 2.571, 23.525], [0.528, 4.044, 14.915], [7.417, 7.816, 23.528], [7.67, 7.807, 13.353], [5.668, 6.671, 23.099], [4.329, 8.096, 18.256], [3.917, 2.569, 23.527], [0.419, 9.262, 22.009], [1.873, 2.603, 14.876], [1.021, 5.812, 16.034], [2.17, 2.894, 21.712], [9.169, 8.148, 21.717], [7.419, 9.262, 22.008], [9.168, 10.675, 21.527], [5.54, 5.143, 19.342], [5.668, 8.148, 21.716], [2.168, 10.675, 21.525], [9.168, 6.669, 23.099], [9.167, 1.427, 23.108], [2.169, 6.67, 23.099], [0.333, 6.823, 19.461], [9.436, 5.238, 19.236], [0.419, 2.571, 23.524], [-0.055, 8.469, 18.224], [5.668, 1.423, 23.106], [2.327, 8.326, 18.702], [2.172, 10.318, 19.338], [3.62, 3.073, 15.807], [0.314, 9.59, 19.963], [0.6, 4.337, 19.882], [6.053, 6.806, 18.177], [1.404, 2.517, 16.994], [9.168, 2.896, 21.714], [3.923, 10.627, 23.481], [5.118, 5.404, 14.823], [3.92, 5.374, 23.469], [4.071, 6.633, 19.618], [9.898, 4.807, 17.285], [2.204, 5.135, 17.646], [5.738, 3.725, 15.782], [9.17, 5.423, 21.512], [5.667, 2.895, 21.713], [7.418, 4.01, 21.995], [2.17, 8.149, 21.717], [3.723, 4.145, 19.815], [3.167, 3.209, 17.888], [2.169, 1.426, 23.107], [8.9, 10.093, 17.843], [0.419, 7.815, 23.528], [9.044, 2.125, 15.935], [8.632, 0.414, 19.507], [3.844, 7.357, 16.588], [4.029, 6.697, 14.986], [2.395, 6.218, 14.652], [4.187, 9.636, 19.89], [0.438, 7.59, 16.568], [8.943, 7.726, 14.591], [6.998, 1.273, 19.229], [9.397, 1.014, 13.157], [7.736, 7.912, 15.949], [7.494, 6.697, 17.184], [6.872, 10.685, 16.774], [7.552, 1.578, 14.454], [7.393, 5.061, 16.564], [6.9, 10.161, 14.842], [5.875, 10.415, 19.583], [7.149, 1.092, 12.468], [4.77, 8.166, 14.308], [3.148, 1.454, 18.79], [5.624, 9.719, 17.922], [6.361, 8.777, 14.015]]}, "run_times": ["melt and quench of 2 cells with the learned potential PET-MAD, 64 runs (166 atoms): 1,960 to 6,501 s each on 4 vCPUs (AMD EPYC, Intel Xeon).", "r²SCAN relaxation, 128 runs (166 atoms): 92 to 930 s each on 16 vCPUs (AMD EPYC, Intel Xeon).", "HSE06 single point, 4 runs (166 atoms): 463 to 975 s each on 16 vCPUs (AMD EPYC, Intel Xeon)."]}